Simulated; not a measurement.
{"formula": "Ca3LaRh8", "space_group": "R3m", "property": "electric field gradients and quadrupole couplings", "method": {"name": "r²SCAN", "program": "dft", "known_error": "In our tests on 74 crystals, 83 quadrupole couplings of various elements lay typically 10% from the measured ones, and within 25% four times in five, though small ones can be far off."}, "notes": ["The gradients are for atoms at rest. Vzz is the tensor's principal value of largest size. A coupling is the size of eQVzz/h, for the isotope's tabulated quadrupole moment Q (Stone, IAEA, INDC(NDS)-0833, 2021). A site's number counts its element's sites in the structure's order."], "caution": "Some of these results are doubtful; see the notes after them.", "values": {"sites": {"Ca1": {"Vzz_1e21_V_per_m2": -0.21, "asymmetry": 0.0, "isotope": "43Ca", "quadrupole_coupling_size_MHz": 0.208, "highest_NQR_line_MHz": 0.045}, "Ca2": {"Vzz_1e21_V_per_m2": -0.07, "asymmetry": 0.0, "isotope": "43Ca", "quadrupole_coupling_size_MHz": 0.066, "highest_NQR_line_MHz": 0.014}, "Ca3": {"Vzz_1e21_V_per_m2": 0.34, "asymmetry": 0.0, "isotope": "43Ca", "quadrupole_coupling_size_MHz": 0.34, "highest_NQR_line_MHz": 0.073}, "La": {"Vzz_1e21_V_per_m2": 0.64, "asymmetry": 0.0, "Vzz_axis": "along c (towards a neighbouring Ca)", "isotope": "139La", "quadrupole_coupling_size_MHz": 3.19, "highest_NQR_line_MHz": 0.685}, "Rh1": {"Vzz_1e21_V_per_m2": -3.64, "asymmetry": 0.0}, "Rh2": {"Vzz_1e21_V_per_m2": -1.38, "asymmetry": 0.0}, "Rh3": {"Vzz_1e21_V_per_m2": -1.88, "asymmetry": 0.89}, "Rh4": {"Vzz_1e21_V_per_m2": -3.42, "asymmetry": 0.43}}}, "structure": {"cell": {"a": 5.342, "c": 26.12}, "sites": [["Ca", "3a", 0, 0, 0], ["Ca", "3a", 0, 0, 0.1231], ["Ca", "3a", 0, 0, 0.4955], ["La", "3a", 0, 0, 0.6224], ["Rh", "3a", 0, 0, 0.3105], ["Rh", "3a", 0, 0, 0.8101], ["Rh", "9b", 0.1664, 0.8336, 0.394], ["Rh", "9b", 0.1667, 0.8333, 0.893]], "relaxed_in": "r²SCAN", "starting_structure": "a calculated one from the Alexandria database"}, "ground_state": {"method": "r²SCAN", "program": "dft", "energy_above_hull_meV_per_atom": 4, "magnetic_order": "none"}, "notes_on_the_results": {"notes": ["At Ca1, Ca2, Ca3, Rh1, Rh2, Rh3 and Rh4, a coarser mesh of k-points may change the gradient by up to a quarter, or by 0.04 × 10²¹ V/m² where it is small.", "Where the asymmetry is near 1, Vzz's sign and axis say little."]}, "run_times": {"this_property": ["r²SCAN single point with electric field gradients (12 atoms, 864 k-points): 26 s on 16 vCPUs (AMD EPYC).", "r²SCAN single point with electric field gradients (12 atoms, 500 k-points): 48 s on 4 vCPUs (AMD EPYC).", "Together these used 10 vCPU-minutes."]}}